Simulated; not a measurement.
{"formula": "Ag(HF2)2", "space_group": "Fddd", "property": "Bader charges", "method": {"name": "r²SCAN+rVV10, with Bader's analysis of the density", "program": "our DFT code", "known_error": "In our tests on over 100 crystals, our DFT code's and VASP's mean charges of an element differed by 0.01 e in the median, and by about 0.3 e at most, in perchlorates, where our DFT code's match a calculation with all the electrons."}, "notes": ["A Bader charge is not an oxidation state: in a salt it's usually smaller, and in an alloy it also counts how the atoms share the space.", "Our own script averages the atoms' charges, and gives any maximum of the density on a bond between two like atoms of a non-metal or metalloid to those atoms.", "The remaining notes are on the crystal's structure and ground state.", "A non-collinear magnetic order, of which none was calculated, may be lower.", "Without a U, the gap in r²SCAN+rVV10 of a compound with moments on an open d shell can be several times too narrow.", "r²SCAN+rVV10 can choose the wrong magnetic order, or give one to a crystal that really has none."], "caution": "The crystal's structure or ground state is in some doubt; see the notes after the results.", "structure": {"origin_choice": 2, "cell": {"a": 5.217, "b": 10.018, "c": 11.518}, "sites": [["Ag", "8a", 0.125, 0.125, 0.125], ["H", "16g", 0.125, 0.125, 0.5026], ["F", "32h", 0.0904, 0.3595, 1.0041]], "relaxed_in": "r²SCAN+rVV10", "starting_structure": "a calculated one, made by putting other elements into a structure from the Materials Project or the Crystallography Open Database and relaxing it with the learned potential PET-OMat"}, "values": {"mean_charges_e": {"Ag": 1.33, "H": 0.74, "F": -0.7}, "mean_basin_volumes_Å3": {"Ag": 15.5, "H": 0.9, "F": 14.5}}, "ground_state": {"method": "r²SCAN+rVV10", "program": "our DFT code", "energy_above_hull_meV_per_atom": 51, "magnetic_order": "antiferromagnetic"}, "notes_on_the_results": {"notes": ["The remaining notes are on the crystal's structure and ground state.", "In its magnetic order, a distortion strains the crystal by up to 1.7% and shifts atoms by up to 0.06 Å, which is averaged out in the structure that is given."]}, "run_times": {"this_property": ["Our DFT code, r²SCAN+rVV10 single point with Bader charges (28 atoms, 140 k-points, spin-polarised): 1.7 min on 16 vCPUs (Intel Xeon)."]}}